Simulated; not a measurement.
{"material": "perovskite BaSnO₃, as a (001) film at −1% biaxial strain", "wanted": "its permittivity, soft modes and gap, as a capacitor's dielectric", "series": ["perovskite BaMO₃, as a (001) film at −1% biaxial strain: M changes", "perovskite BaSnO₃, as a (001) film under biaxial strain: the strain changes", "perovskite ASnO₃, as a (001) film at −1% biaxial strain: A changes"], "method": "Plane-wave PAW DFT in VASP 6.6.1 (a patched build, r10), at 0 K and without spin, in a neutral periodic cell, Ba₄Sn₄O₁₂. It has a cutoff of 600 eV, mostly the GW potentials, a correction for Pulay stress, and 16 k-points, moved a quarter of a step off Γ. The learned potential PET-MAD searched for distortions from 34 shaken starts, in 2 orientations, and PBEsol relaxed its lowest minimum. Each functional relaxed the atoms and the lattice itself, and went on downhill wherever a vibration at Γ was unstable, alone or with a strain, whose stiffness was taken from the learned potential. So only distortions with this cell's period were tried. The film is a bulk cell with no surfaces, which can stretch and shear out of its plane. Its strain is counted from the stress-free cell's lattice in the same functional, made cubic at its own volume, and is positive in tension. Force constants are by central differences: along all 57 directions in PBEsol, and along the soft and polar ones (10 in r²SCAN+rVV10 and 12 in the LDA) in the others, with PBEsol's between the rest. Optical permittivities and Born charges are by perturbation theory, which VASP doesn't have for meta-GGAs. So each permittivity that is labelled r²SCAN+rVV10 has that functional's structure and forces, but PBEsol's optical part and Born charges on that structure. For fields of 1 MV/cm, the atoms are relaxed at fixed strain under the field's forces on their zero-field Born charges, with the symmetry that the field leaves. Gaps are on a finer mesh through Γ. A hybrid's is for the r²SCAN+rVV10 structure, as PBEsol's gap there plus the hybrid's change from it on a coarse mesh. The dielectric-dependent hybrid is PBE0 with its share of exact exchange set to 1 over PBEsol's mean optical permittivity there. G₀W₀'s gap is likewise PBEsol's plus its change, from PBEsol's orbitals in the primitive cell, with full-frequency screening and the basis extrapolated from cutoffs of 250 and 400 eV. ", "definitions": "Permittivities are relative and at fixed strain, for one domain with classical ions at 0 K, and have no part from moving walls, hopping defects or carriers. a, b and c are the conventional axes of the ideal perovskite structure, as this cell deforms them. Where it shears them, values along a, b and c are along the three perpendicular directions that lie nearest to them. A mean is a third of the trace. A numerical range is for every force constant being 0.1 eV/Å² stiffer or softer, and a permittivity is given as over a value where a direction that carries a dipole is too flat to resolve. The permittivity between two fields is the change in electric displacement over the change in field, each applied to the relaxed cell. An axis's soft mode is the lowest transverse vibration that gives at least a tenth of the ions' permittivity along it, or else the one that gives most. Where several give about a tenth, a slight change in the forces can change which that is. Even with no strain, a film's plane can split equal vibrations, and so their share. A negative frequency is an imaginary one. A polar distortion is one that allows a polarisation which the ions on their ideal sites wouldn't, and may be only a dopant's off-centring. Shifts are from the nearest ideal sites, less the anions' mean shift. Their polarisation has no part from the electrons, and includes that of the atoms that move around a dopant or vacancy, which isn't ferroelectricity. Space groups hold within 0.012 Å, and coordinations are Hoppe's effective ones. A cell's framework is the bonds of the cations on Sn's sites, up to 1.3 times each one's mean length. The cell counts as its phase while it keeps most of the ideal framework's bonds, gains few others, and keeps roughly its shape, so it may be tilted, distorted, or rebuilt around a dopant.", "known_errors": ["Against measurements, where the first method is judged by marks that were set beforehand. In these checks alone, a cell with any polar distortion counts as having a 1/ε of 0, since none of the measured crystals is ferroelectric.", "1/ε of zirconates, hafnates, scandates and like perovskites at room temperature, in r²SCAN+rVV10, PBEsol and the LDA: 22 values are off by a mean 10%, 13% and 11%, or with signs −2.5%, −8% and −2.3% (mark 20%). That passes.", "1/ε between undoped oxides or their axes, in r²SCAN+rVV10, PBEsol and the LDA: 20 changes are off by 23%, 24% and 26% of their mean size (mark 50%); the sign is right in 20, 20 and 20 of 20 (mark 80%). That passes. Scored again afterwards, with each polar cell's own permittivity: 20 changes are off by 24%, 26% and 26% of their mean size; the sign is right in 20, 19 and 20 of 20.", "Anatase's soft mode under strain, with no measurement on strained rutile, in r²SCAN+rVV10, PBEsol and the LDA: 3 changes are off by 113%, 121% and 62% of their mean size (mark 50%); the sign is right in 3, 3 and 3 of 3 (mark 100%). That misses.", "The permittivity in a field has no check against measurements for such oxides.", "Undoped oxides' soft modes at room temperature, in r²SCAN+rVV10, PBEsol and the LDA: 11 values are off by a mean 17%, 27% and 15%, or with signs −14%, −27% and −9% (mark 15%). That misses.", "Lattice constants from rutile to RuO₂, IrO₂ and SnO₂, in r²SCAN+rVV10, PBEsol and the LDA: 6 changes are off by 10%, 17% and 16% of their mean size (mark 20%); the sign is right in 6, 6 and 6 of 6 (mark 100%). That passes.", "Undoped oxides' lattice constants at room temperature, in r²SCAN+rVV10, PBEsol and the LDA: 12 values are off by a mean 0.2%, 0.3% and 1.2%, or with signs −0.2%, −0.3% and −1.2% (mark 0.5%). That passes.", "Undoped oxides' optical permittivity, which for the first method is PBEsol's on its structure, in r²SCAN+rVV10, PBEsol and the LDA: 7 values are off by a mean 15%, 16% and 15%, or with signs 15%, 16% and 15% (mark 10%). That misses.", "Undoped oxides' gaps, mostly optical ones, in HSE06, the dielectric-dependent hybrid, r²SCAN+rVV10, PBEsol and the LDA: 18 values are off by a mean 8%, 6%, 29%, 42% and 40%, or with signs −2.6%, 3.0%, −29%, −42% and −40% (mark 10%); 11 changes are off by 38%, 20%, 38%, 48% and 43% of their mean size (mark 50%); the sign is right in 10, 11, 10, 9 and 10 of 11 (mark 80%). That passes.", "A ferroelectric cell's permittivity is that of one frozen domain. So a dopant or strain that makes it more polar can lower it here, and yet raise it at room temperature, by bringing the Curie point nearer. No such permittivity has a check against measurements.", "A finer k-mesh moved a soft mode's force constant by up to 0.1 eV/Å² in rutile, anatase and SrTiO₃, which is about 3% of a permittivity of 100, and 30% of one of 1,000. Equivalent axes can differ by as much. Four cases were repeated whole on finer meshes, which moved their gaps by under 1%.", "In the first 63 repeats in Quantum ESPRESSO, with other potentials, PBEsol's 1/ε differed by a median 3%. Soft crystals differed more: KTaO₃'s permittivity was about 330 here and 2,500 there, and BaO's 109 and 75.", "The learned potential slightly favours polar forms. Of the first 135 cells that were searched again from another seed, two ended lower, by 1 and 4 meV per formula unit. "], "static_permittivity_normal_to_the_film": {"r²SCAN+rVV10": 19.3, "PBEsol": 21.4, "LDA": 20.2}, "static_permittivity_along_a_b_c": {"r²SCAN+rVV10": [16.9, 16.9, 19.3], "PBEsol": [19.1, 19.1, 21.4], "LDA": [18.1, 18.1, 20.2]}, "mean_static_permittivity": {"r²SCAN+rVV10": 17.7, "PBEsol": 19.8, "LDA": 18.8}, "optical_permittivity_along_a_b_c": {"PBEsol on the r²SCAN+rVV10 structure": [4.84, 4.84, 4.88], "PBEsol": [4.91, 4.91, 4.95], "LDA": [4.73, 4.73, 4.77]}, "normal to the film": {"static_permittivity's_numerical_range": {"r²SCAN+rVV10": [19.1, 19.6], "PBEsol": [21.0, 21.7], "LDA": [19.9, 20.6]}, "permittivity_between_fields_of_±1_MV_per_cm": {"r²SCAN+rVV10": 19.3, "PBEsol": 21.3, "LDA": 20.2}, "polarisation_gained_in_each_field_uC_per_cm2": {"r²SCAN+rVV10": [1.62, 1.62], "PBEsol": [1.8, 1.8], "LDA": [1.7, 1.7]}, "energy_stored_in_each_field_J_per_cm3": {"r²SCAN+rVV10": [0.81, 0.81], "PBEsol": [0.9, 0.9], "LDA": [0.86, 0.86]}}, "soft_mode_along_a_b_c_per_cm": {"r²SCAN+rVV10": [140, 140, 139], "PBEsol": [130, 130, 135], "LDA": [136, 136, 140]}, "its_share_of_the_ions'_permittivity": {"r²SCAN+rVV10": [0.3, 0.3, 0.29], "PBEsol": [0.33, 0.33, 0.26], "LDA": [0.31, 0.31, 0.26]}, "the_cell's_lowest_and_highest_optical_vibration_per_cm": {"PBEsol": [67, 745]}, "gap_eV": {"r²SCAN+rVV10": 1.79, "PBEsol": 1.16, "LDA": 1.43, "HSE06": 2.81, "dielectric-dependent hybrid": 3.12, "G₀W₀": 2.92}, "dielectric-dependent_hybrid's_share_of_exact_exchange": 0.206, "space_group": {"r²SCAN+rVV10": "P4/mmm", "PBEsol": "I4/mcm", "LDA": "I4/mcm"}, "a_b_c_A": {"r²SCAN+rVV10": [4.08, 4.08, 4.147], "PBEsol": [4.081, 4.081, 4.159], "LDA": [4.044, 4.044, 4.12]}, "angles_deg": {"r²SCAN+rVV10": [90.0, 90.0, 90.0], "PBEsol": [90.0, 90.0, 90.0], "LDA": [90.0, 90.0, 90.0]}, "volume_per_formula_unit_A3": {"r²SCAN+rVV10": 69.03, "PBEsol": 69.27, "LDA": 67.38}, "mean_polar_shift_of_Sn_along_a_b_c_A": {"r²SCAN+rVV10": [0.0, 0.0, 0.0], "PBEsol": [0.0, 0.0, 0.0], "LDA": [0.0, 0.0, 0.0]}, "mean_angle_at_the_anions_that_join_octahedra_deg": {"r²SCAN+rVV10": 180.0, "PBEsol": 173.4, "LDA": 174.0}, "saddles_that_it_left": {"PBEsol": ["P4/mmm, with a vibration of 72i per cm, for a gain of 4.67 meV per formula unit"]}, "as_a_film": {"normal_along_a_b_c": [0.0, 0.0, 1.0], "mean_stress_in_the_plane_GPa": {"r²SCAN+rVV10": -3.6, "PBEsol": -2.7, "LDA": -3.1}, "energy_over_the_stress-free_cell_meV_per_formula_unit": {"r²SCAN+rVV10": 15.3, "PBEsol": 10.5, "LDA": 12.3}}, "what_explains_them_in_r²SCAN+rVV10": {"by_element": {"Ba": {"mean_bond_A": 2.901, "shortest_bond_A": 2.885, "coordination": 12.0, "largest_shift_A": 0.0, "mean_PBEsol_born_charge_along_a_b_c_e": [2.78, 2.78, 2.78]}, "Sn": {"mean_bond_A": 2.05, "shortest_bond_A": 2.04, "coordination": 6.0, "largest_shift_A": 0.0, "mean_PBEsol_born_charge_along_a_b_c_e": [4.41, 4.41, 4.45]}, "O": {"largest_shift_A": 0.0, "mean_PBEsol_born_charge_along_a_b_c_e": [-2.4, -2.4, -2.41]}}, "framework's_bonds": {"ideal": 24, "lost": 0, "new": 0}, "valence_edge": {"over_the_mean_potential_at_the_oxygen_cores_eV": 121.9, "elements'_shares": {"O": 0.99}}, "conduction_edge": {"over_the_mean_potential_at_the_oxygen_cores_eV": 123.69, "elements'_shares": {"Sn": 0.7, "O": 0.29}}}, "changes": {"from": "perovskite BaSnO₃, as a (001) film at 0% biaxial strain", "1000 over the static permittivity normal to the film": {"r²SCAN+rVV10": -2.8, "PBEsol": 0.6, "LDA": 0.6, "methods_agree_on_the_sign": "no"}, "1000 over the mean static permittivity": {"r²SCAN+rVV10": 1.8, "PBEsol": 3.9, "LDA": 4.2, "methods_agree_on_the_sign": "yes"}, "the permittivity between fields of ±1 MV/cm normal to the film": {"r²SCAN+rVV10": 1.0, "PBEsol": -0.3, "LDA": -0.3, "methods_agree_on_the_sign": "too close to tell"}, "the gap, in eV": {"r²SCAN+rVV10": 0.17, "PBEsol": 0.2, "LDA": 0.22, "HSE06": 0.18, "dielectric-dependent hybrid": 0.22, "G₀W₀": 0.22, "methods_agree_on_the_sign": "yes"}}, "r²SCAN+rVV10_structure": {"cell_A": [[4.08, 4.08, 0.0], [4.08, -4.08, 0.0], [0.0, 0.0, -8.295]], "fractional_positions": {"Ba": "0.0000 0.0000 0.5000; 0.0000 0.0000 0.0000; 0.5000 0.5000 0.5000; 0.5000 0.5000 0.0000", "Sn": "0.0000 0.5000 0.7500; 0.0000 0.5000 0.2500; 0.5000 0.0000 0.7500; 0.5000 0.0000 0.2500", "O": "0.0000 0.5000 0.5000; 0.0000 0.5000 0.0000; 0.2500 0.2500 0.7500; 0.5000 0.0000 0.5000; 0.2500 0.2500 0.2500; 0.5000 0.0000 0.0000; 0.2500 0.7500 0.7500; 0.2500 0.7500 0.2500; 0.7500 0.2500 0.7500; 0.7500 0.7500 0.7500; 0.7500 0.2500 0.2500; 0.7500 0.7500 0.2500"}}, "notes_on_the_results": {"doubts": ["The functionals end in different space groups, which adds to their differences."]}, "run_times": ["a search with the learned potential PET-MAD, 2 runs (20 atoms): 48 to 73 s each on 16 vCPUs (AMD EPYC).", "PBEsol relaxation in VASP, 6 runs (20 atoms): 119 to 409 s each on 16 vCPUs (AMD EPYC, Intel Xeon).", "PBEsol forces on displaced atoms in VASP, 4 runs (20 atoms): 354 to 769 s each on 16 vCPUs (AMD EPYC).", "r²SCAN+rVV10 relaxation in VASP, 3 runs (20 atoms): 913 to 1,662 s each on 16 vCPUs (AMD EPYC, Intel Xeon).", "PBEsol permittivity and Born charges by perturbation theory in VASP, 3 runs (20 atoms): 813 to 1,207 s each on 16 vCPUs (AMD EPYC).", "r²SCAN+rVV10 forces on displaced atoms in VASP, 4 runs (20 atoms): 520 to 1,218 s each on 16 vCPUs (AMD EPYC).", "r²SCAN+rVV10 relaxation under constant forces in VASP (20 atoms): 467 s on 16 vCPUs (Intel Xeon).", "r²SCAN+rVV10 levels on a fine mesh in VASP (20 atoms): 308 s on 16 vCPUs (Intel Xeon).", "PBEsol relaxation under constant forces in VASP (20 atoms): 248 s on 16 vCPUs (AMD EPYC).", "PBEsol levels on a fine mesh in VASP, 3 runs (20 atoms): 127 to 196 s each on 16 vCPUs (AMD EPYC, Intel Xeon).", "LDA relaxation in VASP, 2 runs (20 atoms): 192 to 349 s each on 16 vCPUs (AMD EPYC).", "LDA forces on displaced atoms in VASP, 2 runs (20 atoms): 332 to 438 s each on 16 vCPUs (AMD EPYC).", "LDA permittivity and Born charges by perturbation theory in VASP (20 atoms): 913 s on 16 vCPUs (AMD EPYC).", "LDA relaxation under constant forces in VASP (20 atoms): 135 s on 16 vCPUs (Intel Xeon).", "LDA levels on a fine mesh in VASP (20 atoms): 216 s on 16 vCPUs (AMD EPYC).", "HSE06 single point in VASP, 2 runs (20 atoms): 479 to 539 s each on 32 vCPUs (AMD EPYC, Intel Xeon).", "dielectric-dependent hybrid single point in VASP (20 atoms): 502 s on 32 vCPUs (Intel Xeon).", "PBEsol levels corrected by G₀W₀ in VASP (5 atoms): 1,451 s on 32 vCPUs (AMD EPYC)."]}